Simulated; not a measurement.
{"formula": "Mn2Fe4GeSi", "space_group": "R-3m", "property": "orbital make-up of the electronic states", "method": {"name": "r²SCAN, with Löwdin's projections of the states", "program": "our DFT code", "known_error": "In our tests on 61 crystals, our DFT code and VASP agreed within 0.05 eV on a centre and 1 point on a share nine times in ten, but another choice of orbitals often changes a share by 10 to 60% of itself, and typically moves a centre by 0.1 eV, or by 0.3 for an early metal's d and 0.7 for a metal's p."}, "notes": ["Our DFT code projects the states on free atoms' orbitals, made orthogonal by Löwdin's method, and our own script averages over energy, so counts and shares are approximate.", "A shell's centre is the mean energy of the middle 80% of its filled states, over all its element's atoms, and its marks are the means around their 10% and 90% points. Its count includes its share of the bonds, so a formally empty shell has one too.", "Energies are from the Fermi level, and states are counted down to −12 eV, or −17 for Ge 4s, Ge 4p and Si 3p. A shell may have gaps between its marks, so its centre is a mean and needn't be a level. Weight in a distant band can pull a mark far out, and the centre too.", "Densities of states are of both spins, and are converged to about 5%, except beside narrow peaks and in dips. Those at the Fermi level are averaged over about 0.1 eV, so beside a steep edge they take in its tail.", "The rest of the states lies in shells that aren't named, such as most elements' outer s, or in no orbital, as between the atoms. Most metals' empty p shells aren't projected on, so their neighbours' counts and shares take in part of that weight.", "The remaining notes are on the crystal's structure and ground state.", "r²SCAN puts the magnetic metals Cr, Fe and Co too low in energy beside many of their compounds, so one that has been made can seem unstable, most of all where that element is among its competing phases.", "A non-collinear magnetic order, of which none was calculated, may be lower.", "r²SCAN can give a metal moments that are too large, or that the real one lacks, and can choose the wrong order."], "caution": "The crystal's structure or ground state is in some doubt; see the notes after the results.", "values": {"filled_shells": {"Mn 3d": {"electrons_per_atom": 5.8, "centre_eV": -2.54, "lower_mark_eV": -4.8, "upper_mark_eV": -0.9}, "Fe 3d": {"electrons_per_atom": 6.9, "centre_eV": -2.43, "lower_mark_eV": -4.6, "upper_mark_eV": -0.7}, "Ge 4s": {"electrons_per_atom": 1.4, "centre_eV": -10.18, "lower_mark_eV": -11.5, "upper_mark_eV": -5.1}, "Ge 4p": {"electrons_per_atom": 3.4, "centre_eV": -4.58, "lower_mark_eV": -6.7, "upper_mark_eV": -1.4}, "Si 3p": {"electrons_per_atom": 3.3, "centre_eV": -4.58, "lower_mark_eV": -6.6, "upper_mark_eV": -1.6}}, "states_at_the_fermi_level_per_eV_per_atom": 0.53, "mean_states_per_eV_per_atom_in_ranges_from_the_fermi_level": {"−1.5 to 0 eV": 1.08, "−0.3 to 0 eV": 0.57, "0 to 0.3 eV": 0.52, "0 to 1.5 eV": 0.66}, "shares_at_the_fermi_level_percent": {"Fe 3d": 70, "Mn 3d": 17, "Ge 4p": 3, "Si 3p": 3, "the rest": 7}, "states_at_the_fermi_level_per_eV_per_atom_of_its_element": {"Mn 3d": 0.36, "Fe 3d": 0.74, "Ge 4s": 0.008, "Ge 4p": 0.12, "Si 3p": 0.11}}, "structure": {"cell": {"a": 4.038, "c": 19.811}, "sites": [["Mn", "6c", 0, 0, 0.2471], ["Fe", "6c", 0, 0, 0.1254], ["Fe", "6c", 0, 0, 0.3763], ["Ge", "3a", 0, 0, 0], ["Si", "3b", 0, 0, 0.5]], "relaxed_in": "r²SCAN", "starting_structure": "a calculated one from the Materials Project"}, "ground_state": {"method": "r²SCAN", "program": "our DFT code", "energy_above_hull_meV_per_atom": 110, "magnetic_order": "antiferromagnetic"}, "notes_on_the_results": {"notes": ["Within 1.5 eV of the Fermi level the density of states, per eV and atom and averaged over about 0.1 eV, is highest (1.75) at −1.30 eV. Within 1.5 eV of the Fermi level it is lowest (0.50) at +0.10 eV.", "The remaining notes are on the crystal's structure and ground state.", "In its magnetic order, a distortion strains the crystal by up to 1.2% and shifts atoms by up to 0.06 Å, which is averaged out in the structure that is given."]}, "run_times": {"this_property": ["Our DFT code, r²SCAN single point with density of states (16 atoms, 324 k-points, 1,600-point k-mesh for the density of states, spin-polarised): 90 s on 16 vCPUs (AMD EPYC)."]}}